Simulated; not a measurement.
{"formula": "Fr2NiBr5", "space_group": "I4mm", "property": "magnetic ground state among collinear orders", "method": {"name": "r²SCAN+U+rVV10 (U = 2.4 eV on Ni)", "program": "dft", "known_error": "On oxides and halides with a U in our tests, it told rightly whether a magnet has a net moment or is an antiferromagnet in 158 of 184, missed measured ordered moments by 0.3 μB on average, and gave an order to 10 of 11 that really have none."}, "notes": ["The moments are spins alone, and a site's is that within a sphere whose radius is about 0.4 of its atom's shortest bond.", "A label such as Br2 counts that element's sites, in the structure's order.", "The values with spin–orbit coupling rest on a further run, with no atom moved and the spins started along c. All the others leave it out.", "Nearly all the compounds of Fr from which the hull is built are copies of like elements' compounds, so a missing competing phase is likelier than usual.", "In our tests on five chlorides and bromides, the gap in r²SCAN with a U was up to 1.5 eV too narrow.", "With spin–orbit coupling a gap in r²SCAN+U+rVV10 is usually too narrow, so it needn't be nearer the real one than the gap without."], "caution": "Some of these results are doubtful; see the notes after them.", "values": {"magnetic_order": "ferromagnetic", "kind_of_order_is_decided_in_this_method": true, "net_moment_μB_per_formula_unit": 1.0, "magnetisation_T": 0.039, "site_moments_μB": {"Ni": 1.27, "Br2": -0.06}, "with_spin_orbit": {"sizes_of_spin_moments_μB": {"Ni": 1.27}, "net_spin_moment_μB_per_formula_unit": 1.01}, "without_it_on_the_same_k_points": {"sizes_of_spin_moments_μB": {"Ni": 1.27}, "net_spin_moment_μB_per_formula_unit": 1.0}, "list_of_orders": [{"order": "parallel spins", "energy_meV_per_magnetic_atom": 0}, {"order": "spins opposed in 1/4 of the Ni–Ni pairs at 7.48 Å", "energy_meV_per_magnetic_atom": 5.1}, {"order": "spins opposed in half of the Ni–Ni pairs at 7.48 Å", "energy_meV_per_magnetic_atom": 11.1}, {"order": "spins opposed in all of the Ni–Ni pairs at 7.48 Å", "energy_meV_per_magnetic_atom": 20}]}, "structure": {"cell": {"a": 7.588, "c": 10.429}, "sites": [["Fr", "4b", 0, 0.5, 0], ["Ni", "2a", 0, 0, 0.2153], ["Br", "2a", 0, 0, 0.9782], ["Br", "8c", 0.2221, 0.2221, 0.2513]], "relaxed_in": "r²SCAN+U+rVV10 (U = 2.4 eV on Ni)", "starting_structure": "a guess, made by putting other elements into another crystal's structure, with its cell estimated from like compounds, by learned potentials and a fit to DFT's volumes"}, "ground_state": {"method": "r²SCAN+U+rVV10", "program": "dft", "energy_above_hull_meV_per_atom": 106}, "notes_on_the_results": {"notes": ["By their coarse meshes of k-points, the list's energies can be several meV off.", "This is the lowest state found from five collinear starts. The list's distances and energies, per Ni, are from rougher runs with fewer k-points, on the structure relaxed from parallel spins. With the two compared states relaxed and with the full k-points, the best other state of short period (spins opposed in half of the pairs at 7.48 Å) lies 10.8 meV per Ni higher. An order that turns over less often, as with two layers up and two down, or unevenly, as with one spin in four, lies closer to parallel spins, at +4.9 meV per Ni with the full k-points, but isn't counted as the best other state. The list leaves out the state without moments, which lies at +735.", "The electrons with a U may settle in several states, and this is the lowest that a search found in this cell."]}}